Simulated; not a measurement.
{"material": "amorphous SiO₂/largely crystalline HfO₂ with an oxide layer of 75% Ho and 25% Ce", "family": "dipole layers between amorphous silica and largely crystalline hafnia", "design": {"dopant": "Ho", "codopant": "Ce", "share": 25}, "added_cations_1e14_per_cm2": {"Ce": 1.81, "Ho": 5.44}, "method": "Learned potentials made this structure. NEP89 quenched the two films, and PET-MAD relaxed them, and then, with every mass set to 25 u, melted the middle of the stack at 5000 K, held it at 3200 K for 4.5 ps, cooled it to 1400 K in 9 ps and then to 100 K, and relaxed it. r²SCAN in our DFT code at 500 eV (PAW, Γ point, dipole correction) then relaxed it for up to 12 steps, towards 0.12 eV/Å. Atoms tagged 0 stayed where the potentials put them, and those tagged 2 moved as one body. The undoped stacks' and crystalline oxides' values were calculated beforehand in our DFT code, with the same PAW files. A threshold shift is the vacuum step of a blank, which is the same stack with a layer of HfO₂, less this stack's. The learned potential is poor for open 4f shells, so it melted Y in place of Ho, and only the DFT relaxation tells the two apart. There Ho is trivalent, with its 4f electrons held in the core, so their levels are left out of the gap.", "check_against_measurements": "This method missed its check: for six elements, differences between mean shifts were 0.32 V off, where 0.25 was allowed and predicting no change gives 0.44. That supports a large change's direction, and not its size. The other quantities are unchecked. No measured shift was compared for Ce. No measured shift was compared for Ho.", "limits": "There is no silicon channel, gate metal or fixed charge, and the layer was put at the interface by hand. The potentials have no explicit long-range electrostatics. PET-MAD's energies favour large dipoles more than r²SCAN's do, so it probably exaggerates differences between layers. The slab's free faces can set its gap. The melt's height is fixed by an assumed volume for each oxide, which the added thickness mostly repeats.", "note": "This is one small glass. Its step scatters from glass to glass by 0.6 to 1.2 V, depending on the layer, so only the mean of many is a prediction. A state's shares are as our DFT code divides it among the atoms, and another division would give other shares.", "caution": "Some of these results are doubtful; see the notes after them.", "zero_of_the_shifts": "The blank only adds HfO₂ to HfO₂, which should shift nothing, yet its vacuum step lies 0.26 ± 0.05 V from that of the stack with no layer, for an unknown cause. So the zero of these shifts is unsure by about that much, and those from the blank were mostly more negative than the measured ones.", "threshold_shift_of_all_cells_V": {"mean": -0.411, "standard_error": 0.067, "cells": 126, "mean_from_the_stack_with_no_layer": -0.133}, "r2SCAN": {"vacuum_step_hafnia_less_silica_eV": -1.751, "slab_gap_eV": 1.594, "highest_filled_state_shares": {"O": 0.95, "Si": 0.02, "Hf": 0.0, "Ho": 0.03, "Ce": 0.0}, "lowest_empty_state_shares": {"O": 0.06, "Si": 0.0, "Hf": 0.0, "Ho": 0.0, "Ce": 0.93}, "threshold_shift_V": 0.462, "largest_force_left_eV_per_angstrom": 0.105, "dopants": {"Ce": {"effective_coordination_number": 4.38, "oxygen_bond_angstrom": 2.197, "share_of_its_oxygens_on_Si": 0.36, "share_of_its_oxygens_on_Hf": 0.64}, "Ho": {"effective_coordination_number": 4.59, "oxygen_bond_angstrom": 2.177, "share_of_its_oxygens_on_Si": 0.38, "share_of_its_oxygens_on_Hf": 0.58}}, "Si_O_Si_bridges": 41, "oxygens_on_one_Si": 14, "O_O_bonds": 0}, "structure_from_the_learned_potentials": {"cell_angstrom": [10.5, 10.5, 29.0], "elements": "O O O Si O Si Si Si Si O O O Si O O Si O O Si O Si O O Si O Si O Si O Si O O O O O Si O O Si O Si O O O O O O Si O O O O O O O Si O Si Si Si Si O Si O O O O O Si O O O O Hf O Hf Hf O O O O O O O O O Hf Hf O O O Hf O Hf O O O O Hf O Hf O O O Hf O Hf Hf O O O O Hf Hf Hf O Hf Hf O Hf O O O Hf Hf Hf O O O Hf O Hf O O O O O O O O Hf O O O O O Ho O O O Ho O Ho O Ce O O Ho Ho O O O Ce O Ho", "tags": "101001111001011111000011000010001111110101010010000100011110101101010100221221221222211121211122222122112111212212211112111122121221112121111222111111111111111111111", "positions_angstrom": [[5.247, 5.952, 11.149], [8.64, 5.703, 7.371], [2.102, 9.716, 8.964], [5.654, 4.928, 6.562], [6.681, 10.021, 8.671], [5.333, 0.34, 8.433], [2.693, 3.389, 15.136], [2.058, 7.489, 12.998], [1.63, 4.84, 9.086], [6.353, 4.644, 8.008], [8.553, 8.902, 7.253], [1.666, 3.11, 18.286], [1.719, 0.686, 8.352], [3.746, 2.909, 11.164], [8.721, 8.645, 11.911], [9.197, 10.191, 11.292], [4.435, 9.609, 7.818], [0.081, 0.212, 11.873], [2.967, 1.622, 5.783], [2.766, 3.223, 5.472], [8.082, 9.222, 8.75], [2.188, 3.916, 7.841], [7.652, 7.845, 9.448], [8.217, 2.195, 12.538], [8.873, 7.211, 5.224], [7.969, 4.474, 8.218], [9.904, 9.843, 5.212], [2.728, 4.519, 6.426], [1.625, 6.581, 14.244], [0.227, 0.651, 5.753], [0.451, 7.987, 6.594], [4.494, 1.259, 5.29], [9.279, 3.275, 11.813], [9.185, 9.991, 9.67], [8.375, 4.462, 9.745], [3.348, 8.747, 8.637], [1.943, 1.566, 9.724], [3.0, 5.404, 9.732], [8.563, 2.838, 5.83], [9.094, 1.759, 13.824], [8.208, 5.837, 5.801], [4.566, 0.834, 9.757], [2.876, 1.287, 7.377], [4.656, 0.027, 14.22], [8.455, 3.114, 7.444], [5.592, 3.574, 5.696], [2.944, 8.772, 13.33], [9.53, 8.482, 6.04], [0.432, 0.506, 7.369], [6.58, 5.996, 5.753], [1.726, 0.815, 5.091], [2.922, 6.534, 12.011], [4.114, 5.325, 6.687], [0.811, 6.047, 8.38], [7.326, 1.817, 5.415], [9.672, 7.335, 12.422], [9.192, 6.932, 13.893], [3.336, 1.462, 10.651], [3.772, 6.458, 10.656], [1.43, 6.865, 7.128], [4.056, 9.902, 12.878], [1.761, 5.754, 5.977], [9.584, 4.515, 10.828], [0.56, 4.261, 10.162], [8.563, 4.352, 5.145], [6.797, 2.888, 12.8], [5.712, 1.647, 7.529], [4.026, 7.913, 9.906], [5.797, 2.002, 5.958], [8.047, 0.811, 11.634], [2.737, 7.598, 7.758], [9.898, 2.016, 5.449], [8.202, 3.044, 22.096], [9.676, 10.043, 23.48], [7.179, 3.151, 18.242], [9.677, 3.043, 23.48], [1.838, 8.293, 22.377], [6.747, 8.269, 20.151], [0.471, 4.791, 23.848], [2.951, 6.543, 22.092], [8.983, 6.886, 19.177], [5.672, 6.545, 21.898], [8.53, 1.294, 23.909], [3.279, 4.793, 23.906], [8.2, 6.546, 22.096], [6.408, 4.857, 15.162], [5.597, 3.077, 19.721], [2.655, 8.291, 18.334], [0.471, 8.294, 23.851], [3.866, 6.625, 18.186], [5.671, 10.043, 21.899], [5.347, 10.043, 19.795], [6.845, 4.815, 20.263], [0.234, 6.361, 19.852], [0.425, 3.042, 21.892], [5.719, 1.293, 23.855], [2.953, 3.043, 22.092], [8.531, 8.295, 23.909], [4.425, 3.042, 23.482], [4.379, 1.336, 19.667], [7.088, 1.294, 22.384], [3.278, 1.294, 23.906], [9.14, 9.656, 18.763], [1.676, 8.129, 16.574], [7.09, 4.794, 22.382], [0.892, 0.032, 14.783], [5.316, 6.606, 19.757], [0.212, 10.27, 19.804], [0.422, 10.042, 21.893], [9.12, 0.922, 16.714], [0.423, 6.544, 21.894], [8.532, 4.796, 23.908], [7.783, 8.247, 18.14], [7.086, 8.295, 22.386], [1.84, 4.792, 22.377], [9.611, 1.56, 19.454], [2.936, 4.768, 18.408], [0.496, 1.33, 13.518], [9.669, 4.53, 19.684], [4.422, 10.043, 23.483], [4.15, 8.372, 19.986], [1.498, 2.963, 14.144], [1.663, 4.797, 20.275], [8.098, 4.999, 18.526], [1.839, 1.294, 22.376], [9.676, 6.544, 23.48], [1.252, 8.281, 20.04], [5.72, 4.793, 23.853], [6.653, 6.415, 18.155], [4.423, 6.542, 23.483], [5.674, 3.042, 21.898], [7.947, 1.149, 18.17], [6.757, 8.27, 16.253], [1.577, 1.276, 20.307], [3.278, 8.293, 23.904], [1.327, 6.215, 18.207], [0.47, 1.294, 23.848], [6.839, 1.293, 20.226], [9.018, 5.2, 16.736], [6.632, 10.012, 18.223], [0.461, 2.99, 19.824], [2.95, 10.044, 22.093], [8.199, 10.044, 22.096], [5.718, 8.293, 23.858], [3.978, 9.779, 17.799], [4.466, 3.396, 17.952], [6.494, 7.837, 11.138], [3.168, 0.477, 11.956], [3.331, 2.123, 15.971], [9.43, 6.0, 11.488], [10.452, 9.76, 16.482], [1.374, 10.21, 18.189], [5.42, 9.922, 16.102], [2.331, 4.605, 16.218], [5.667, 3.158, 15.886], [4.009, 3.857, 14.264], [6.377, 1.332, 16.491], [2.961, 1.369, 17.994], [7.756, 6.526, 15.463], [5.248, 9.2, 12.046], [9.308, 7.866, 16.641], [0.676, 7.864, 12.222], [0.607, 6.308, 16.043], [4.318, 4.796, 19.977], [5.016, 3.992, 12.381]]}, "structure_after_r2SCAN": {"cell_angstrom": [10.5, 10.5, 29.0], "elements": "O O O Si O Si Si Si Si O O O Si O O Si O O Si O Si O O Si O Si O Si O Si O O O O O Si O O Si O Si O O O O O O Si O O O O O O O Si O Si Si Si Si O Si O O O O O Si O O O O Hf O Hf Hf O O O O O O O O O Hf Hf O O O Hf O Hf O O O O Hf O Hf O O O Hf O Hf Hf O O O O Hf Hf Hf O Hf Hf O Hf O O O Hf Hf Hf O O O Hf O Hf O O O O O O O O Hf O O O O O Ho O O O Ho O Ho O Ce O O Ho Ho O O O Ce O Ho", "tags": "101001111001011111000011000010001111110101010010000100011110101101010100221221221222211121211122222122112111212212211112111122121221112121111222111111111111111111111", "positions_angstrom": [[5.174, 6.028, 11.233], [8.64, 5.703, 7.371], [2.102, 9.716, 8.961], [5.654, 4.928, 6.562], [6.681, 10.021, 8.671], [5.335, 0.341, 8.429], [2.686, 3.449, 15.167], [1.986, 7.602, 12.998], [1.632, 4.842, 9.088], [6.353, 4.644, 8.008], [8.553, 8.902, 7.253], [1.708, 3.206, 18.3], [1.719, 0.686, 8.352], [3.774, 2.932, 11.132], [8.646, 8.769, 11.882], [9.14, 10.308, 11.262], [4.435, 9.619, 7.799], [0.013, 0.344, 11.863], [2.967, 1.622, 5.783], [2.766, 3.223, 5.472], [8.082, 9.222, 8.75], [2.188, 3.916, 7.841], [7.64, 7.858, 9.466], [8.179, 2.301, 12.526], [8.873, 7.211, 5.224], [7.969, 4.474, 8.218], [9.904, 9.843, 5.212], [2.728, 4.519, 6.426], [1.579, 6.684, 14.252], [0.227, 0.651, 5.753], [0.451, 7.987, 6.594], [4.494, 1.259, 5.29], [9.265, 3.401, 11.874], [9.162, 10.045, 9.652], [8.379, 4.474, 9.746], [3.351, 8.758, 8.62], [1.947, 1.571, 9.722], [3.002, 5.415, 9.74], [8.563, 2.838, 5.83], [9.008, 1.826, 13.834], [8.208, 5.837, 5.801], [4.564, 0.826, 9.754], [2.876, 1.287, 7.377], [4.643, 0.076, 14.257], [8.455, 3.114, 7.444], [5.592, 3.574, 5.696], [2.926, 8.841, 13.338], [9.53, 8.482, 6.04], [0.432, 0.506, 7.369], [6.58, 5.996, 5.753], [1.726, 0.815, 5.091], [2.77, 6.644, 11.95], [4.114, 5.325, 6.687], [0.811, 6.047, 8.38], [7.326, 1.817, 5.415], [9.581, 7.446, 12.376], [9.007, 7.006, 13.804], [3.343, 1.48, 10.64], [3.712, 6.51, 10.665], [1.43, 6.865, 7.128], [4.048, 9.963, 12.903], [1.761, 5.754, 5.977], [9.585, 4.592, 10.827], [0.558, 4.285, 10.176], [8.563, 4.352, 5.145], [6.757, 2.994, 12.787], [5.712, 1.647, 7.529], [4.038, 7.939, 9.897], [5.797, 2.002, 5.958], [8.003, 0.95, 11.575], [2.737, 7.598, 7.758], [9.898, 2.016, 5.449], [8.228, 3.145, 22.102], [9.701, 10.144, 23.487], [7.227, 3.255, 18.259], [9.703, 3.144, 23.487], [1.864, 8.394, 22.384], [6.792, 8.368, 20.151], [0.497, 4.892, 23.854], [2.977, 6.644, 22.099], [9.036, 6.986, 19.164], [5.698, 6.646, 21.905], [8.556, 1.396, 23.915], [3.305, 4.894, 23.913], [8.226, 6.648, 22.103], [6.399, 4.968, 15.174], [5.649, 3.169, 19.728], [2.715, 8.404, 18.35], [0.496, 8.395, 23.857], [3.907, 6.72, 18.201], [5.697, 10.145, 21.906], [5.408, 10.141, 19.795], [6.884, 4.932, 20.265], [0.276, 6.458, 19.855], [0.45, 3.144, 21.899], [5.745, 1.394, 23.862], [2.979, 3.145, 22.098], [8.556, 8.397, 23.916], [4.451, 3.143, 23.489], [4.433, 1.433, 19.683], [7.114, 1.396, 22.391], [3.304, 1.395, 23.912], [9.21, 9.743, 18.74], [1.702, 8.221, 16.618], [7.116, 4.896, 22.389], [0.793, 0.056, 14.717], [5.368, 6.701, 19.76], [0.258, 10.375, 19.804], [0.448, 10.143, 21.9], [9.25, 1.067, 16.766], [0.448, 6.645, 21.9], [8.557, 4.897, 23.914], [7.836, 8.354, 18.128], [7.112, 8.396, 22.392], [1.866, 4.893, 22.384], [9.654, 1.651, 19.484], [2.978, 4.859, 18.429], [0.415, 1.428, 13.529], [9.72, 4.627, 19.652], [4.448, 10.144, 23.49], [4.198, 8.473, 19.998], [1.428, 3.038, 14.252], [1.704, 4.895, 20.286], [8.136, 5.103, 18.529], [1.865, 1.395, 22.383], [9.702, 6.645, 23.486], [1.304, 8.378, 20.041], [5.746, 4.894, 23.859], [6.696, 6.52, 18.146], [4.449, 6.643, 23.489], [5.7, 3.144, 21.905], [8.001, 1.255, 18.154], [6.796, 8.393, 16.265], [1.63, 1.376, 20.305], [3.304, 8.394, 23.911], [1.371, 6.294, 18.217], [0.496, 1.396, 23.854], [6.886, 1.389, 20.232], [9.029, 5.323, 16.728], [6.691, 10.116, 18.224], [0.498, 3.083, 19.833], [2.976, 10.145, 22.099], [8.225, 10.146, 22.102], [5.744, 8.394, 23.864], [4.043, 9.891, 17.82], [4.508, 3.475, 17.974], [6.437, 7.883, 11.13], [3.177, 0.526, 11.965], [3.323, 2.204, 16.029], [9.45, 6.112, 11.415], [10.507, 9.85, 16.504], [1.428, 10.32, 18.192], [5.48, 10.05, 16.116], [2.396, 4.702, 16.233], [5.639, 3.273, 15.921], [3.996, 3.862, 14.25], [6.455, 1.441, 16.485], [2.991, 1.458, 18.052], [7.746, 6.626, 15.474], [5.24, 9.256, 12.075], [9.349, 7.964, 16.604], [0.58, 8.02, 12.296], [0.634, 6.389, 16.09], [4.364, 4.89, 19.988], [4.98, 4.044, 12.366]]}, "notes_on_the_results": {"known_limit": "Where our DFT code holds a lanthanide's 4f shell in the core, it uses pslibrary's PAW files with an added f projector. That projector was set by agreement with VASP, so a repeat in VASP isn't wholly independent. "}, "run_times": ["melt and quench of 2 cells with the learned potential PET-MAD, 64 runs (165 atoms): 2,097 to 5,542 s each on 4 vCPUs (AMD EPYC, Intel Xeon).", "r²SCAN relaxation in our DFT code, 128 runs (165 atoms): 341 to 6,477 s each on 16 vCPUs (AMD EPYC, Intel Xeon).", "HSE06 single point in our DFT code, 4 runs (165 atoms): 601 to 777 s each on 16 vCPUs (AMD EPYC)."]}